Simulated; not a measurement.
{"formula": "K3B6O10Br", "space_group": "R3m", "property": "the gap in a hybrid whose share of exact exchange follows the crystal's screening", "method": {"name": "a dielectric-dependent hybrid, starting from the crystal as relaxed in r²SCAN", "program": "dft", "run_in": "DD-r²SCANH with spin–orbit coupling", "in_general": "DD-r²SCANH is r²SCAN with a share 1/ε∞ of exact exchange at every range. Elements beyond Ni bring spin–orbit coupling, except beside some lanthanides. Zero-point motion, narrowing wide gaps by up to 1 eV, is omitted. Allowing for both, over 39 solids (Riemelmoser et al., 2026, Nat. Commun. 17, 8323) its mean error was 0.1 eV for gaps under 4.5 eV and 0.4 above. HSE06 rivals it only below 2 eV. The DFT code gives the permittivity and the levels, and our own scripts find the band edges among them.", "caveats": ["This hybrid has no fitted number, but its authors chose r²SCAN as its base by agreement with measured band gaps, and this crystal may have been among those compared."]}, "notes": ["The DFT code calculated the crystal as relaxed in r²SCAN, with no atom moved, in the dielectric-dependent hybrid DD-r²SCANH, which here is r²SCAN with 40.1% exact exchange at every range."], "values": {"band_gap_by_DD-r²SCANH_in_eV": 8.62, "excess_of_the_least_direct_gap_over_the_band_gap_by_DD-r²SCANH_in_eV": 0, "electronic_permittivity_by_r²SCAN": 2.49}, "structure": {"cell": {"a": 10.114, "c": 8.859}, "sites": [["K", "9b", 0.1527, 0.8473, 0], ["B", "9b", 0.1501, 0.8499, 0.5538], ["B", "9b", 0.2461, 0.7539, 0.3359], ["O", "3a", 0, 0, 0.6624], ["O", "9b", 0.2222, 0.7778, 0.4928], ["O", "18c", 0.1002, 0.4328, 0.2572], ["Br", "3a", 0, 0, 0.2205]], "relaxed_in": "r²SCAN", "starting_structure": "a measured one from the Crystallography Open Database"}, "notes_on_the_results": {"notes": ["That share is the inverse of the electronic permittivity, which by perturbation theory in r²SCAN is 2.49, the mean of the principal values 2.40, 2.54 and 2.54.", "Band gap in DD-r²SCANH, with spin–orbit coupling: 8.62 eV, direct, at Γ. Without the coupling the band gap is 8.76 eV."]}, "run_times": {"this_calculation": ["r²SCAN DFPT permittivity and Born charges with their ground state (20 atoms, 54 k-points, further k-points of its own for the field's response): 7 s on 16 vCPUs (AMD EPYC).", "r²SCAN-based global hybrid single point with band energies (20 atoms, 3×3×3 k-mesh, bands at 3 k-points): 27 s on 16 vCPUs (AMD EPYC).", "r²SCAN+SOC single point with band energies (20 atoms, 3×3×3 k-mesh, with a search for the band edges over many further k-points): 11 s on 16 vCPUs (AMD EPYC).", "r²SCAN-based global hybrid+SOC single point with band energies (20 atoms, 3×3×3 k-mesh, bands at 1 k-point): 2.0 min on 16 vCPUs (AMD EPYC).", "Together these used 44 vCPU-minutes."]}}